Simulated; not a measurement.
{"formula": "K2Ca(SO4)2·H2O", "space_group": "P2_1/m", "property": "surface energy and band edges", "of": {"face": "(0 1 1)", "termination": "H (out of OH2), with O at 0.77 Å, OH (out of OH2) at 1.23 Å and O at 1.37 Å beneath it as cut"}, "method": {"name": "r²SCAN on a slab, with HSE06 for the band edges that are marked so", "program": "dft", "known_error": "In our tests on ten faces, ionisation energies were on average 0.4 eV off in HSE06 and 0.8 in r²SCAN, and up to 1.1 and 1.7 too low (MgO), and seven faces' affinities 0.3 and 0.4 eV off on average, and up to 0.9 and 1.2; the surface energy is untested."}, "notes": ["The band edges are the crystal's own, and leave out the face's states in the gap.", "The cut isn't flat, but goes round some atoms.", "The cut breaks 10.9 K–O (2.75 to 2.97 Å) and 2.7 Ca–O (2.44 Å) bonds per nm², besides 2.7 H···O (1.75 Å) hydrogen bonds, for the two new faces together.", "The slab is bare and stoichiometric. A learned potential (PET-OMat) chose its cut and starting positions, from which r²SCAN relaxed it, with its middle held. A reconstruction may have been missed.", "The remaining notes are on the crystal's structure and ground state.", "The gap in r²SCAN is typically 20 to 30% too narrow, by our tests."], "caution": "Some of these results are doubtful; see the notes after them.", "structure": {"cell": {"a": 6.23, "b": 7.119, "c": 9.741, "beta": 103.94}, "sites": [["K", "4f", 0.1954, 0.0078, 0.3359], ["Ca", "2e", 0.3333, 0.25, 0.9673], ["H", "4f", 0.4038, 0.6397, 0.7518], ["S", "2e", 0.2665, 0.25, 0.6381], ["S", "2e", 0.8393, 0.25, 0.9886], ["O", "2e", 0.0182, 0.25, 0.1183], ["O", "2e", 0.0525, 0.25, 0.5314], ["O", "2e", 0.4499, 0.25, 0.5657], ["O", "2e", 0.5009, 0.25, 0.2231], ["O", "2e", 0.9427, 0.25, 0.8664], ["O", "4f", 0.2804, 0.0828, 0.7317], ["O", "4f", 0.3063, 0.5832, 0.0199]], "relaxed_in": "r²SCAN", "starting_structure": "a measured one from the Crystallography Open Database", "slab": {"atoms": 96, "thickness_A": 17.1, "surface_cell": {"a": 6.23, "b": 12.07, "gamma": 78.8}}}, "values": {"surface_energy_J_per_m2": 0.25, "ionisation_energy_eV": 6.45, "electron_affinity_eV": 0.13, "ionisation_energy_hse06_eV": 7.31, "electron_affinity_hse06_eV": -0.14, "filled_surface_states_above_valence_top_eV": 0.14, "tensile_surface_stress_averaged_over_directions_N_per_m": 0.3, "outer_atoms_move_out_from_slab_middle_A": {"H": -0.3}}, "ground_state": {"method": "r²SCAN", "program": "dft", "energy_above_hull_meV_per_atom": 0, "magnetic_order": "none"}, "notes_on_the_results": {"notes": ["The gap is wider than any in our tests, so the band edges may be off by more than in those."]}, "run_times": {"this_property": ["The learned potential PET-OMat, first guess at the structure, which DFT may not use (32 atoms): 18 s on 4 vCPUs (AMD EPYC).", "The learned potential PET-OMat, screening and relaxations of candidate slabs, 4 runs: from 3.0 min (at most 128 atoms, 1 face) to 19 min (at most 128 atoms, 14 faces) on 16 vCPUs, summing to 36 min.", "r²SCAN relaxation in a fixed cell, 6 runs (cell with vacuum): from 18 s (96 atoms, 9 k-points, 4 steps) to 78 s (96 atoms, 6 k-points, 9 steps) on 16 vCPUs, summing to 4.9 min.", "r²SCAN single point, 10 runs: from 10 s (32 atoms, 48 k-points) to 68 s (96 atoms, 8 k-points, cell with vacuum) on 16 vCPUs, summing to 5.2 min.", "r²SCAN single point, 2 runs: 22 s (32 atoms, 36 k-points) and 46 s (64 atoms, 4 k-points, cell with vacuum) on 4 vCPUs (Intel Xeon).", "r²SCAN single point with band energies, 3 runs (96 atoms, cell with vacuum): from 1.8 min (12 k-points, bands at 17 k-points) to 2.6 min (12 k-points, bands at 16 k-points) on 16 vCPUs (Intel Xeon), summing to 6.3 min.", "r²SCAN single point with band energies, 2 runs (32 atoms, bands at 1 k-point): 12 s (12 k-points) and 16 s (24 k-points) on 4 vCPUs (Intel Xeon).", "HSE06 single point, 4 runs: from 24 s (32 atoms, 12 k-points) to 81 s (64 atoms, 2 k-points, cell with vacuum) on 16 vCPUs (Intel Xeon), summing to 3.5 min.", "Together these used 15 vCPU-hours.", "These runs were for 3 cuts of its faces together."]}}